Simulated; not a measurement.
{"property": "capture of carriers at a defect's level", "host": "monoclinic HfO₂", "formula": "HfO2", "space_group": "P2_1/c", "defect": "Ti on a site of Hf next to an interstitial O", "symbol": "Ti_Hf–O_i", "level": "(+1/0)", "method": "Every value is calculated by DFT, and not measured, in our plane-wave PAW DFT code. Each is under its method's name: the screened hybrid HSE06; DD-r²SCAN, which is r²SCAN with a share of 1/ε∞ = 0.22 of unscreened exact exchange; the middle-range hybrid HISS; or plain r²SCAN, whose gap is too narrow. The cell has 144 sites, on r²SCAN's lattice, with one mean-value k-point and smooth cutoffs centred on 510 eV (HSE06 and HISS) and 540 eV (DD-r²SCAN and r²SCAN). Each charge's start came from a search of many sites, shapes and spins in r²SCAN and HSE06, on an earlier build. HSE06 relaxed those starts. To find two states that a downhill path joins, one charge's structure is then given the other charge and relaxed. Each method relaxed both states at those spins, and followed each along the line through the minima, with closed shells kept unpolarised. Lower electronic states were searched for at both minima's structures, and not at the other points. The points take a looser SCF tolerance than the default, which moved a test's energy by under 0.2 meV. Where the carrier leaves its orbital on the defect, the difference of the two curves is extended as a straight line. Levels have Kumagai and Oba's correction (Phys. Rev. B 89, 195205), and count from that method's own band edges. The ions beyond the cell are added, as a second vibration that a point charge displaces, to the relaxation energies, Huang–Rhys factors, light, barriers and cross-sections. Cross-sections follow Alkauskas, Yan and Van de Walle (Phys. Rev. B 90, 075202), on each method's anharmonic curves. All take HSE06's electron–phonon coupling with the bands within 26 meV of the edge, uncorrected for the cell's charge, and a point charge's Sommerfeld factor at HSE06's harmonic mean mass. That analysis is by our own code. There is no spin–orbit coupling, dispersion term, vibrational entropy or narrowing of the gap by vibrations.", "lab_check": {"result": "This kind missed most of the marks that were set before it was compared with measurements. Only its levels passed. The figures are HSE06's, mostly for Si, Ge and GaN, and no gate oxide or silicon nitride was checked.", "levels": "Passed in HSE06 and DD-r²SCAN, and missed in the other two. 55 of 57 were found, and missed by 0.13 eV on average (10% of the gap), and by up to 0.67. DD-r²SCAN's missed by 0.13, HISS's by 0.18 and r²SCAN's by 0.28. Differences within a host missed by 0.14 eV, which is 90% of their mean size, though those over 0.2 eV had the right sign in 93% of pairs. The only three in oxides (Ga₂O₃ and ZnO) were all about 0.4 eV too shallow (34 to 71% of their depth). HSE06's gaps of GaN and AlN are 8% too narrow, and the other hybrids' 5 to 16% too wide. Oxides' gaps may be further off.", "relaxation_energies": "Missed. 20 were too large by 0.17 eV on average (53% of the measured mean), as an offset and not a factor, and the other hybrids' were larger still. In GaN about 0.07 eV of that comes from how the measured ones are defined. Changes within a host were good to 28%, and those over 0.1 eV had the right sign in 96% of pairs. Ten phonon energies were 37% too low, largely as they leave out the ions beyond the cell.", "light": "Missed. All 16 energies were too low, by 0.45 eV on average (17%; DD-r²SCAN's missed by 12% and HISS's by 11%) and by up to 1.3 in ZnO, though changes over 0.2 eV within a host all had the right sign. Ten widths in GaN were within 11% on average, but their order was unreliable.", "cross_sections": "Missed badly. 30 of 44 got a value. The 16 that release under three times their relaxation energy were off by a median factor of 10, and by up to 10⁵. The other 14 were off by a median factor of about 6,000, and by up to 10¹⁰ or more, nearly all too low, as were all 7 at attractive centres.", "barriers": "Missed. The cross-sections' own had a value for only 11, which missed by 0.02 eV on average, or as much as their size. Of the 16 classical barriers on the curves, 8 were under 0.1 eV, and the rest were 0.12 to 2.3 eV. So a high barrier or a small cross-section here doesn't show that the real capture is slow."}, "known_error": "A random sample, of 69 levels of 25 defects, was repeated in HSE06 in a cell about twice as large, at one k-point. In gaps over 2 eV the levels moved by 0.3% of the gap on average, the relaxation energies by 1.5% of their mean and the barriers by 5% of theirs. In narrower gaps those were 1.3%, 7% and 27%, the last mostly in a few cases. Cross-sections typically moved under twofold, but at worst by over 10⁵ (in Ge). By the later, fuller set of those repeats, about one in nine distances between the minima, and one in seven Huang–Rhys factors, moved by 10% or more. Searching 26 crossings in all coordinates changed their barriers by about 20% of their mean, and lowered 5 by over 0.1 eV. In a small cell, VASP's HSE06 repeated 172 sums of the two relaxation energies to 0.3% of their mean in the wider gaps, and to 0.5% in the narrower. In one more it ended in another electronic state, and was 55% higher. A barrier that rests on an extended curve is rough. Searching 61 defects again, with three times the random moves, found a lower state at 7 of their 183 stable charges (4%).", "definitions": "Q is the mass-weighted distance along the straight line from the higher charge's minimum (x = 0) to the lower's (x = 1). A charge's relaxation energy is its energy at the other's structure above its own minimum. Its phonon energy is from the cell's curvature along Q about that minimum, and its Huang–Rhys factor counts the phonons in its relaxation. A barrier on the curves is the least classical energy at which the two states meet, with the carrier at its band's edge. Tunnelling or a crossing off the line can make a real activation energy far lower, and a repulsive centre's field adds to it. Marcus's is (released − λ)²/4λ, for the mean relaxation energy λ, where the two are within twofold. A capture is inverted if it releases more than the final charge's relaxation energy. Light's energies are vertical ones, between the level and that band's edge. They're given where they lie in the gap and both charges keep the carrier on the defect, and don't show that it glows. A width is at half height, for a Gaussian. It takes one vibration along the line for all those in the cell, and so is narrower than they would give wherever soft and stiff ones both take part. A cross-section is for direct capture by many phonons alone, into one final structure, and is the coefficient over √(3kT/m), with the density-of-states mass. It leaves out capture through excited or hydrogen-like states, other vibrations, Auger capture and light, so a real one can be far larger. The carrier is taken to be in its band, though many oxides trap holes by themselves. A host's atom between the sites, with an empty site beside it, has sometimes just swung aside by about 1 Å, with its bonds whole. A small v is a vacancy.", "notes_with_values_in_HSE06_unless_they_name_another_method": ["In this host HSE06 traps a hole with no defect, about 0.11 eV from its band's edge. So a defect binds one only by as much as its level is deeper than that.", "Some of these results are doubtful; see the notes after them."], "band_gap_eV": {"HSE06": 5.72, "DD-r²SCAN": 6.58, "HISS": 6.58, "r²SCAN": 4.59}, "level_above_valence_band_eV": {"HSE06": 1.26, "DD-r²SCAN": 1.67, "HISS": 1.7, "r²SCAN": 0.63}, "distance_between_the_minima_u½Å": {"HSE06": 4.04, "DD-r²SCAN": 4.08, "HISS": 4.11, "r²SCAN": 3.89}, "longest_move_of_an_atom_Å": {"HSE06": 0.41, "DD-r²SCAN": 0.41, "HISS": 0.4, "r²SCAN": 0.42}, "part_of_each_relaxation_energy_from_ions_beyond_the_cell_eV": 0.28, "states": [{"charge": 1, "net_spin_μB": 1, "structure_in_HSE06": "One O lies between the sites, with 1 O at 1.34 Å and 3 Hf at 2.17 to 2.75 Å. One Ti lies on a 7-fold site of Hf, with 7 O at 1.87 to 2.28 Å. Those two atoms are 2.95 Å apart.", "relaxation_is_a_rough_one_from_an_extended_curve_in": "HSE06 and r²SCAN", "relaxation_energy_eV": {"HSE06": 1.45, "DD-r²SCAN": 1.48, "HISS": 1.67, "r²SCAN": 1.04}, "phonon_energy_meV": {"HSE06": 26, "DD-r²SCAN": 27, "HISS": 28, "r²SCAN": 24}, "Huang_Rhys_factor": {"HSE06": 48.0, "DD-r²SCAN": 48.0, "HISS": 53.0, "r²SCAN": 35.0}}, {"charge": 0, "net_spin_μB": 0, "structure_in_HSE06": "One O lies between the sites, with 1 O at 1.44 Å and 3 Hf at 2.09 to 2.76 Å. One Ti lies on a 7-fold site of Hf, with 7 O at 1.86 to 2.37 Å. Those two atoms are 2.85 Å apart.", "relaxation_energy_eV": {"HSE06": 1.56, "DD-r²SCAN": 1.62, "HISS": 1.7, "r²SCAN": 1.37}, "phonon_energy_meV": {"HSE06": 35, "DD-r²SCAN": 35, "HISS": 35, "r²SCAN": 34}, "Huang_Rhys_factor": {"HSE06": 40.0, "DD-r²SCAN": 42.0, "HISS": 44.0, "r²SCAN": 36.0}}], "electron_capture": {"reaction": "Ti_Hf–O_i(+1) + e⁻ → Ti_Hf–O_i(0)", "centre": "attractive", "energy_released_eV": {"HSE06": 4.46, "DD-r²SCAN": 4.91, "HISS": 4.88, "r²SCAN": 3.95}, "barrier_on_the_curves_eV": {"HSE06": "over 2.5", "DD-r²SCAN": "over 2.5", "HISS": "over 2.5", "r²SCAN": "over 2.5"}, "Marcus's_barrier_eV": {"HSE06": 1.45, "DD-r²SCAN": 1.82, "HISS": 1.51, "r²SCAN": 1.57}, "emitted_light_eV": {"HSE06": 2.9, "DD-r²SCAN": 3.29, "HISS": 3.18, "r²SCAN": 2.59}, "its_width_at_0_K_eV": {"HSE06": 0.49, "DD-r²SCAN": 0.49, "HISS": 0.5, "r²SCAN": 0.47}, "absorbed_light_that_frees_the_carrier_eV": {"DD-r²SCAN": 6.39, "HISS": 6.55}, "doubts_on_the_cross_section": "An attractive centre often captures much faster through its hydrogen-like states.", "direct_multiphonon_cross_section_at_300_K_cm²": {"HSE06": "under 1e-24", "DD-r²SCAN": "under 1e-24", "HISS": "under 1e-24", "r²SCAN": "under 1e-24"}, "in_HSE06": {"coupling_eV_per_u½Å": 0.015, "coupling_taken_at": "Ti_Hf–O_i(+1)", "Sommerfeld_factor_at_300_K": 10.0}}, "hole_capture": {"reaction": "Ti_Hf–O_i(0) + h⁺ → Ti_Hf–O_i(+1)", "centre": "neutral", "energy_released_eV": {"HSE06": 1.26, "DD-r²SCAN": 1.67, "HISS": 1.7, "r²SCAN": 0.63}, "barrier_rests_on_an_extended_curve_in": "HSE06, DD-r²SCAN, HISS and r²SCAN", "barrier_on_the_curves_eV": {"HSE06": 0.01, "DD-r²SCAN": 0.0, "HISS": 0.0, "r²SCAN": 0.06}, "Marcus's_barrier_eV": {"HSE06": 0.01, "DD-r²SCAN": 0.0, "HISS": 0.0, "r²SCAN": 0.07}, "emitted_light_eV": {"DD-r²SCAN": 0.19}, "absorbed_light_that_frees_the_carrier_eV": {"HSE06": 2.82, "DD-r²SCAN": 3.29, "HISS": 3.4, "r²SCAN": 2.0}, "doubts_on_the_cross_section": "A value over 1.4e-14 cm² passes what s-wave scattering allows at 300 K, so it only shows that the capture is very fast.", "direct_multiphonon_cross_section_at_300_K_cm²": {"HSE06": 1.5e-14, "DD-r²SCAN": 1.8e-14, "HISS": 1.9e-14, "r²SCAN": 3e-15}, "its_range_among_the_hybrids_in_decades": 0.1, "in_HSE06": {"coupling_eV_per_u½Å": 0.018, "coupling_taken_at": "Ti_Hf–O_i(+1)", "Sommerfeld_factor_at_300_K": 1.0, "coefficient_at_300_K_cm³_per_s": 1e-07, "cross_section_cm²": {"150 K": 2.4e-14, "450 K": 1.1e-14}, "its_activation_energy_near_300_K_eV": -0.02}}, "agreement_between_methods": {"the_level_lies": {"in the gap's lower half": "HSE06, DD-r²SCAN, HISS and r²SCAN"}, "the_lower_barrier_on_the_curves_is": {"the hole's": "HSE06, DD-r²SCAN, HISS and r²SCAN"}, "the_electron's_capture_is": {"inverted": "HSE06, DD-r²SCAN, HISS and r²SCAN"}, "the_hole's_capture_is": {"not inverted": "HSE06 and r²SCAN", "inverted": "DD-r²SCAN and HISS"}, "range_of_λ_among_the_hybrids_as_percent_of_its_mean": 11}, "atoms_in_HSE06": {"orbital_that_takes_the_carrier": "By Löwdin's projections at x = 0.5 and one k-point, which can make like atoms differ, it has 42% on O1 (mostly p), 19% on O2 (mostly p), 13% on O10 (mostly p) and 11% on O8 (mostly p), and 2% on the half of the atoms that is furthest from the defect.", "bonds_and_near_distances_that_change_most_Å_from_+1_to_0": ["Hf3–O1 2.748 → 2.190", "Hf2–O1 2.608 → 2.755", "O13–Hf3 2.043 → 2.155", "O1–O2 1.339 → 1.445", "Hf3–O2 2.375 → 2.270", "Hf1–O2 2.346 → 2.244"], "columns": "atom | place at x = 0, in Å from the defect's middle | move to x = 1, in Å | moments at x = 0 and 1, in μB | Bader charges likewise", "nearest_atoms": ["O1 | -0.72 1.23 -0.38 | -0.23 -0.30 -0.15 | 0.52 0.00 | -0.33 -0.69", "Ti1 | 0.72 -1.23 0.38 | -0.08 0.00 0.03 | 0.00 0.00 | 2.41 2.41", "O2 | -0.95 0.01 0.13 | -0.23 -0.23 0.19 | 0.22 0.00 | -0.58 -0.73", "O3 | -0.56 -2.42 1.04 | 0.02 -0.09 0.00 | 0.00 0.00 | -1.27 -1.26", "O4 | 2.11 -2.18 -0.57 | -0.02 0.02 0.02 | 0.00 0.00 | -1.34 -1.35", "O5 | 1.20 0.29 1.68 | -0.02 0.00 -0.01 | 0.00 0.00 | -1.36 -1.36", "O6 | 1.72 -2.13 1.95 | -0.02 0.00 0.02 | 0.00 0.00 | -1.36 -1.37", "O7 | -0.17 -1.72 -1.43 | 0.02 0.03 0.02 | 0.01 0.00 | -1.31 -1.31", "Hf1 | -2.45 1.66 0.87 | 0.07 -0.05 -0.02 | 0.00 0.00 | 2.76 2.76", "O8 | -0.74 2.79 1.22 | 0.04 -0.04 -0.01 | 0.14 0.00 | -1.28 -1.35", "O9 | 1.68 0.42 -0.87 | 0.01 0.04 -0.01 | 0.00 0.00 | -1.37 -1.38", "O10 | -0.69 0.73 -2.65 | 0.09 -0.07 -0.19 | 0.08 0.00 | -1.31 -1.34", "O11 | -0.21 3.45 -1.53 | -0.02 -0.05 0.01 | 0.00 0.00 | -1.35 -1.36", "Hf2 | 0.96 1.92 -2.25 | -0.02 -0.01 -0.03 | 0.00 0.00 | 2.78 2.78", "Hf3 | -1.92 -0.72 -1.91 | 0.06 0.11 0.10 | 0.01 0.00 | 2.77 2.78", "O12 | -1.59 0.85 2.62 | -0.03 0.06 0.09 | 0.01 0.00 | -1.36 -1.36", "O13 | -2.56 -2.12 -3.25 | 0.01 0.04 0.02 | 0.00 0.00 | -1.40 -1.41", "O14 | -0.29 0.05 -5.21 | 0.03 0.03 -0.09 | 0.00 0.00 | -1.35 -1.35"]}, "curves_in_HSE06": {"columns": "x | Q in u½Å | the cell's energy in eV above its own minimum, of Ti_Hf–O_i(+1) | of Ti_Hf–O_i(0). Brackets mark a point that the curve leaves out, as one charge's electrons are changing their state there or before it, and a dash one that wasn't obtained.", "points": ["-1.27 | -5.12 | 2.608 | 5.666", "-0.95 | -3.83 | 1.413 | 4.097", "-0.64 | -2.59 | 0.617 | 2.916", "-0.33 | -1.34 | 0.158 | 2.020", "0.00 | 0.00 | 0.000 | 1.279", "0.25 | 1.01 | 0.080 | 0.815", "0.50 | 2.02 | 0.308 | 0.419", "0.75 | 3.03 | 0.659 | 0.122", "1.00 | 4.04 | (1.089) | 0.000", "1.28 | 5.16 | (1.494) | 0.213", "1.45 | 5.87 | – | 0.639", "1.64 | 6.62 | – | 1.447", "1.81 | 7.32 | – | 2.657"]}, "host_crystal": {"primitive_cell_Å": ["5.1136 0.0000 -0.0068", "0.0000 5.1816 0.0000", "-0.8647 0.0000 5.2237"], "supercell_matrix": [[-1, 2, -1], [1, 2, 1], [2, -1, -1]], "nearest_image_Å": 12.4, "means_over_directions_in_r²SCAN": {"optical_permittivity": 4.55, "static_permittivity": 17.6, "mean_longitudinal_optical_phonon_meV": 83}, "masses_of_one_band_and_valley_in_HSE06": {"electron": {"density_of_states": 1.6, "harmonic_mean": 1.3}, "hole": {"density_of_states": 3.1, "harmonic_mean": 2.7}}}, "notes_on_the_results": {"notes_with_values_in_HSE06_unless_they_name_another_method": ["This Ti_Hf–O_i(0) lies 0.07 eV above the lowest that was found at that charge, which is no longer the defect as it's named. The level between the two charges' lowest states is at 1.19 eV from the valence band's edge.", "In DD-r²SCAN the curves leave out one or more points at or between the minima, from where the energy or slope breaks from their trend, so barriers beyond that are less sure.", "In HISS the carrier changes its orbital on the defect between the minima. The curves keep to one orbital, so barriers beyond that change are less sure."]}, "run_times": ["HSE06 relaxation and search for lower electronic states in our DFT code, 3 runs (145 atoms): 29 to 36 s each on one H100.", "HSE06 in our DFT code: both charges' relaxations, the points of both curves, and the searches for lower electronic states (145 atoms): 252 s on one H100.", "HSE06 relaxation of the perfect supercell, and band edges in the primitive cell, in our DFT code (144 atoms): 19 s on one H200.", "HSE06 electron–phonon couplings with the band edges in our DFT code (145 atoms): 173 s on one H100.", "DD-r²SCAN in our DFT code: both charges' relaxations, the points of both curves, and the searches for lower electronic states (145 atoms): 271 s on one H100.", "DD-r²SCAN relaxation of the perfect supercell, and band edges in the primitive cell, in our DFT code (144 atoms): 17 s on one H200.", "HISS in our DFT code: both charges' relaxations, the points of both curves, and the searches for lower electronic states (145 atoms): 307 s on one H100.", "HISS relaxation of the perfect supercell, and band edges in the primitive cell, in our DFT code (144 atoms): 49 s on one H200.", "r²SCAN in our DFT code: both charges' relaxations, the points of both curves, and the searches for lower electronic states (145 atoms): 1,094 s on 32 vCPUs (Intel Xeon 6975P-C).", "r²SCAN relaxation of the perfect supercell, and band edges in the primitive cell, in our DFT code (144 atoms): 20 s on 32 vCPUs (AMD EPYC)."]}